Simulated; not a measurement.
{"formula": "MoNi2Pd6", "space_group": "C2/m", "property": "electric field gradients and quadrupole couplings", "method": {"name": "r²SCAN", "program": "our DFT code", "known_error": "In our tests on 74 crystals, none a known magnet or with a U, 83 quadrupole couplings lay typically 10% from the measured ones, but small ones can be far off, and in four salts with nearly degenerate d orbitals Fe's Mössbauer splittings were mostly 1.6 to 3 times too large."}, "notes": ["The gradients are for atoms at rest. Vzz is the tensor's principal value of largest size. A coupling is the size of eQVzz/h, for the isotope's tabulated quadrupole moment Q (Stone, IAEA, INDC(NDS)-0833, 2021). A site's number counts its element's sites in the structure's order.", "The gradient at Ni is less sure than the known error says. In our repeats of gradients over 0.3 × 10²¹ V/m² that passed our other checks, our DFT code's and VASP's sizes differed by over a quarter at 17 of 48 sites of Ni and 12 of 44 of Ir, against 4% of all others.", "The gradients are those of the magnetic state, whose order, uneven filling of the orbitals or slight distortion can give a site a gradient or an asymmetry that the structure's symmetry forbids. Where it makes a site's atoms differ, the largest is given. An NQR line leaves out the hyperfine field of that order, which would split it.", "The remaining notes are on the crystal's structure and ground state.", "r²SCAN can give a metal moments that are too large, or that the real one lacks, and can choose the wrong order."], "caution": "Some of these results are doubtful; see the notes after them.", "structure": {"cell": {"a": 11.745, "b": 2.725, "c": 8.129, "beta": 103.88}, "sites": [["Mo", "2a", 0, 0, 0], ["Ni", "4i", 0.3381, 0, 0.7869], ["Pd", "4i", 0.0072, 0, 0.3265], ["Pd", "4i", 0.3283, 0, 0.4364], ["Pd", "4i", 0.3337, 0, 0.1091]], "relaxed_in": "r²SCAN", "starting_structure": "a calculated one from the Alexandria database"}, "values": {"sites": {"Mo": {"Vzz_1e21_V_per_m2": -2.88, "asymmetry": 0.38, "Vzz_axis": "along b (towards a neighbouring Mo)", "isotope": "95Mo", "quadrupole_coupling_size_MHz": 1.53, "highest_NQR_line_MHz": 0.447}, "Ni": {"Vzz_1e21_V_per_m2": -3.26, "asymmetry": 0.38, "isotope": "61Ni", "quadrupole_coupling_size_MHz": 12.8, "highest_NQR_line_MHz": 6.53}, "Pd1": {"Vzz_1e21_V_per_m2": 8.37, "asymmetry": 0.26, "isotope": "105Pd", "quadrupole_coupling_size_MHz": 134, "highest_NQR_line_MHz": 39.6}, "Pd2": {"Vzz_1e21_V_per_m2": 0.7, "asymmetry": 0.04, "isotope": "105Pd", "quadrupole_coupling_size_MHz": 11.2, "highest_NQR_line_MHz": 3.36}, "Pd3": {"Vzz_1e21_V_per_m2": 6.89, "asymmetry": 0.17, "isotope": "105Pd", "quadrupole_coupling_size_MHz": 110, "highest_NQR_line_MHz": 32.8}}}, "ground_state": {"method": "r²SCAN", "program": "our DFT code", "energy_above_hull_meV_per_atom": 81, "magnetic_order": "antiferromagnetic", "kind_of_order_is_decided_in_this_method": false}, "notes_on_the_results": {"notes": ["By Löwdin's projections, Mo's d orbitals hold 5.17 electrons, and dxy + dx²−y² − (dxz + dyz)/2 − dz² is −0.25, with z along the axis of Vzz. These counts move charge from anions to cations, so they compare only between sites with like neighbours, and to about 0.03 electron. A positive imbalance makes Vzz more positive, but uneven p orbitals, which aren't counted, often outweigh it.", "The gradient at Pd1, Pd2 and Pd3 is what is left of large parts that cancel. In our repeats of gradients over 0.3 × 10²¹ V/m² that passed our other checks, our DFT code's and VASP's sizes differed by over a quarter at 3 of 36 sites of Pd and 12 of 55 of Pt.", "At Ni, Pd1, Pd2 and Pd3, a coarser mesh of k-points may change the gradient by up to a quarter, or by 0.04 × 10²¹ V/m² where it is small.", "The remaining notes are on the crystal's structure and ground state.", "The magnetic order is undecided, since the lowest states are too close to rank with confidence."]}, "run_times": {"this_property": ["Our DFT code, r²SCAN single point with electric field gradients, 2 runs (18 atoms, spin-polarised): 73 s (375 k-points) and 4.2 min (900 k-points) on 16 vCPUs (AMD EPYC).", "Our DFT code, r²SCAN single point (18 atoms, 432 k-points, spin-polarised): 2.4 min on 16 vCPUs (AMD EPYC).", "Together these used 2.1 vCPU-hours."]}}